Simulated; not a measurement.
{"formula": "Cs2NpO2(SO4)2", "space_group": "P2_1/c", "property": "magnetic ground state among collinear orders", "method": {"name": "r²SCAN+U (U = 1 eV on Np)", "program": "dft", "known_error": "Our tests don't give its error for the magnetic order of a compound of Np or Pu, and it can choose the wrong order, or give one to a crystal that really has none."}, "notes": ["The moments are spins alone, and a site's is that within a sphere whose radius is about 0.4 of its atom's shortest bond.", "A label such as O5 counts that element's sites, in the structure's order.", "The values with spin–orbit coupling rest on a further run, with no atom moved and the spins started along c. All the others leave it out. A small change in an actinide's spin doesn't show that the coupling matters little.", "The moments on neptunium are the spins alone, without the orbital moment, which opposes the spin and is usually as large or larger. The real moments on neptunium, and their order, may be quite different, or they may vanish.", "With spin–orbit coupling a gap in r²SCAN+U is usually too narrow, so it needn't be nearer the real one than the gap without."], "caution": "Some of these results are doubtful; see the notes after them.", "structure": {"cell": {"a": 10.8, "b": 9.041, "c": 13.041, "beta": 120.97}, "sites": [["Cs", "4e", 0.2117, 0.0991, 0.4312], ["Cs", "4e", 0.2696, 0.5756, 0.3007], ["Np", "4e", 0.2811, 0.0086, 0.1409], ["S", "4e", 0.0239, 0.7447, 0.4389], ["S", "4e", 0.4849, 0.6869, 0.1402], ["O", "4e", 0.0195, 0.2022, 0.6804], ["O", "4e", 0.0938, 0.6439, 0.0318], ["O", "4e", 0.1058, 0.1877, 0.058], ["O", "4e", 0.1232, 0.6133, 0.4666], ["O", "4e", 0.202, 0.5675, 0.7178], ["O", "4e", 0.3596, 0.0838, 0.0622], ["O", "4e", 0.3587, 0.2242, 0.2823], ["O", "4e", 0.4003, 0.7141, 0.6735], ["O", "4e", 0.4346, 0.6978, 0.014], ["O", "4e", 0.4727, 0.5335, 0.1768]], "relaxed_in": "r²SCAN+U (U = 1 eV on Np)", "starting_structure": "a calculated one from the Materials Project"}, "values": {"magnetic_order": "ferromagnetic", "kind_of_order_is_decided_in_this_method": false, "net_moment_μB_per_formula_unit": 1.0, "magnetisation_T": 0.043, "site_moments_μB": {"Np": 0.8, "O5": -0.04, "O6": -0.04}, "with_spin_orbit": {"sizes_of_spin_moments_μB": {"Np": 0.73}, "net_spin_moment_μB_per_formula_unit": 0.93}, "without_it_on_the_same_k_points": {"sizes_of_spin_moments_μB": {"Np": 0.8}, "net_spin_moment_μB_per_formula_unit": 1.0}}, "ground_state": {"method": "r²SCAN+U", "program": "dft", "energy_above_hull_meV_per_atom": 0}, "notes_on_the_results": {"notes": ["The lowest orders that were compared lie within 1 meV per magnetic atom of each other, so in this method the crystal would order only below about 10 K, if at all, unless other pairs of spins couple more strongly.", "The magnetic order is undecided, since the lowest states are too close to rank with confidence. One of them has opposed spins and no net moment, and the values are for another.", "This is the lowest state found from 14 collinear starts. With the full k-points, and relaxed only where that promised a gain, the best other state, in which the share of Np–Np pairs that are opposed is all at 5.24 Å, none at 6.09 Å and all at 7.33 Å, lies within 0.1 meV per Np of it.", "The electrons with a U may settle in several states, and this is the lowest that a search found in this cell.", "The ground state's band edges weren't searched for again with spin–orbit coupling, so its gap with that may be too wide."]}}